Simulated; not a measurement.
{"formula": "C13H23BN2", "space_group": "P2_1", "property": "electric field gradients and quadrupole couplings", "method": {"name": "r²SCAN+rVV10", "program": "dft", "known_error": "In our tests on 74 crystals, 83 quadrupole couplings of various elements lay typically 10% from the measured ones, and within 25% four times in five, though small ones can be far off."}, "notes": ["The gradients are for atoms at rest. Vzz is the tensor's principal value of largest size. A coupling is the size of eQVzz/h, for the isotope's tabulated quadrupole moment Q (Stone, IAEA, INDC(NDS)-0833, 2021). A site's number counts its element's sites in the structure's order.", "Our tests had no ²H, and no ¹⁴N in a molecule. Where water or a CH₃, NH₃ or NH₄ group turns, a measured coupling is an average, and can be far smaller.", "The remaining notes are on the crystal's structure and ground state.", "In a crystal of molecules, the gap in r²SCAN+rVV10 was typically 35 to 45% narrower than by G₀W₀ in our tests."], "values": {"sites": {"C1": {"Vzz_1e21_V_per_m2": -2.31, "asymmetry": 0.52}, "C2": {"Vzz_1e21_V_per_m2": -4.18, "asymmetry": 0.19}, "C3": {"Vzz_1e21_V_per_m2": -2.2, "asymmetry": 0.57}, "C4": {"Vzz_1e21_V_per_m2": 3.65, "asymmetry": 0.17}, "C5": {"Vzz_1e21_V_per_m2": -1.87, "asymmetry": 0.41}, "C6": {"Vzz_1e21_V_per_m2": 0.3, "asymmetry": 0.57}, "C7": {"Vzz_1e21_V_per_m2": -0.32, "asymmetry": 0.79}, "C8": {"Vzz_1e21_V_per_m2": 3.54, "asymmetry": 0.18}, "C9": {"Vzz_1e21_V_per_m2": 0.23, "asymmetry": 0.76}, "C10": {"Vzz_1e21_V_per_m2": -2.19, "asymmetry": 0.28}, "C11": {"Vzz_1e21_V_per_m2": -0.23, "asymmetry": 0.4}, "C12": {"Vzz_1e21_V_per_m2": -0.42, "asymmetry": 0.65}, "C13": {"Vzz_1e21_V_per_m2": 0.25, "asymmetry": 0.57}, "H1": {"Vzz_1e21_V_per_m2": 2.92, "asymmetry": 0.1, "isotope": "2H", "quadrupole_coupling_size_MHz": 0.202, "highest_NQR_line_MHz": 0.156}, "H2": {"Vzz_1e21_V_per_m2": 2.77, "asymmetry": 0.05, "isotope": "2H", "quadrupole_coupling_size_MHz": 0.191, "highest_NQR_line_MHz": 0.146}, "H3": {"Vzz_1e21_V_per_m2": 2.72, "asymmetry": 0.06, "isotope": "2H", "quadrupole_coupling_size_MHz": 0.188, "highest_NQR_line_MHz": 0.144}, "H4": {"Vzz_1e21_V_per_m2": 1.65, "asymmetry": 0.05, "isotope": "2H", "quadrupole_coupling_size_MHz": 0.114, "highest_NQR_line_MHz": 0.087}, "H5": {"Vzz_1e21_V_per_m2": 2.73, "asymmetry": 0.02, "isotope": "2H", "quadrupole_coupling_size_MHz": 0.188, "highest_NQR_line_MHz": 0.142}, "H6": {"Vzz_1e21_V_per_m2": 2.72, "asymmetry": 0.02, "isotope": "2H", "quadrupole_coupling_size_MHz": 0.188, "highest_NQR_line_MHz": 0.142}, "H7": {"Vzz_1e21_V_per_m2": 2.75, "asymmetry": 0.01, "isotope": "2H", "quadrupole_coupling_size_MHz": 0.19, "highest_NQR_line_MHz": 0.143}, "H8": {"Vzz_1e21_V_per_m2": 2.96, "asymmetry": 0.09, "isotope": "2H", "quadrupole_coupling_size_MHz": 0.204, "highest_NQR_line_MHz": 0.158}, "H9": {"Vzz_1e21_V_per_m2": 2.75, "asymmetry": 0.07, "isotope": "2H", "quadrupole_coupling_size_MHz": 0.19, "highest_NQR_line_MHz": 0.146}, "H10": {"Vzz_1e21_V_per_m2": 2.77, "asymmetry": 0.08, "isotope": "2H", "quadrupole_coupling_size_MHz": 0.191, "highest_NQR_line_MHz": 0.147}, "H11": {"Vzz_1e21_V_per_m2": 2.77, "asymmetry": 0.08, "isotope": "2H", "quadrupole_coupling_size_MHz": 0.191, "highest_NQR_line_MHz": 0.147}, "H12": {"Vzz_1e21_V_per_m2": 2.76, "asymmetry": 0.02, "isotope": "2H", "quadrupole_coupling_size_MHz": 0.191, "highest_NQR_line_MHz": 0.144}, "H13": {"Vzz_1e21_V_per_m2": 2.72, "asymmetry": 0.07, "isotope": "2H", "quadrupole_coupling_size_MHz": 0.188, "highest_NQR_line_MHz": 0.144}, "H14": {"Vzz_1e21_V_per_m2": 2.7, "asymmetry": 0.02, "isotope": "2H", "quadrupole_coupling_size_MHz": 0.186, "highest_NQR_line_MHz": 0.141}, "H15": {"Vzz_1e21_V_per_m2": 2.82, "asymmetry": 0.07, "isotope": "2H", "quadrupole_coupling_size_MHz": 0.195, "highest_NQR_line_MHz": 0.149}, "H16": {"Vzz_1e21_V_per_m2": 2.73, "asymmetry": 0.02, "isotope": "2H", "quadrupole_coupling_size_MHz": 0.189, "highest_NQR_line_MHz": 0.143}, "H17": {"Vzz_1e21_V_per_m2": 2.75, "asymmetry": 0.07, "isotope": "2H", "quadrupole_coupling_size_MHz": 0.19, "highest_NQR_line_MHz": 0.146}, "H18": {"Vzz_1e21_V_per_m2": 2.74, "asymmetry": 0.03, "isotope": "2H", "quadrupole_coupling_size_MHz": 0.189, "highest_NQR_line_MHz": 0.143}, "H19": {"Vzz_1e21_V_per_m2": 2.75, "asymmetry": 0.02, "isotope": "2H", "quadrupole_coupling_size_MHz": 0.19, "highest_NQR_line_MHz": 0.143}, "H20": {"Vzz_1e21_V_per_m2": 2.73, "asymmetry": 0.02, "isotope": "2H", "quadrupole_coupling_size_MHz": 0.188, "highest_NQR_line_MHz": 0.142}, "H21": {"Vzz_1e21_V_per_m2": 2.72, "asymmetry": 0.01, "isotope": "2H", "quadrupole_coupling_size_MHz": 0.188, "highest_NQR_line_MHz": 0.141}, "H22": {"Vzz_1e21_V_per_m2": 2.73, "asymmetry": 0.02, "isotope": "2H", "quadrupole_coupling_size_MHz": 0.189, "highest_NQR_line_MHz": 0.142}, "H23": {"Vzz_1e21_V_per_m2": 2.74, "asymmetry": 0.0, "isotope": "2H", "quadrupole_coupling_size_MHz": 0.189, "highest_NQR_line_MHz": 0.142}, "B": {"Vzz_1e21_V_per_m2": 0.75, "asymmetry": 0.67, "Vzz_axis": "at 62° to the line to its nearest atom, an H", "isotope": "11B", "quadrupole_coupling_size_MHz": 0.733, "highest_NQR_line_MHz": 0.393}, "N1": {"Vzz_1e21_V_per_m2": -5.21, "asymmetry": 0.11, "isotope": "14N", "quadrupole_coupling_size_MHz": 2.57, "highest_NQR_line_MHz": 2.0}, "N2": {"Vzz_1e21_V_per_m2": -5.34, "asymmetry": 0.09, "isotope": "14N", "quadrupole_coupling_size_MHz": 2.64, "highest_NQR_line_MHz": 2.04}}}, "structure": {"cell": {"a": 9.077, "b": 6.896, "c": 9.414, "beta": 101.15}, "sites": [["C", "2a", 0.0039, 0, 0.4308], ["C", "2a", 0.0826, 0.4557, 0.3619], ["C", "2a", 0.1242, 0.9985, 0.5409], ["C", "2a", 0.165, 0.951, 0.808], ["C", "2a", 0.1591, 0.5649, 0.1072], ["C", "2a", 0.2118, 0.468, 0.9788], ["C", "2a", 0.2509, 0.7516, 0.1551], ["C", "2a", 0.2716, 0.4672, 0.5944], ["C", "2a", 0.3513, 0.7374, 0.3051], ["C", "2a", 0.3576, 0.3637, 0.2831], ["C", "2a", 0.374, 0.3961, 0.016], ["C", "2a", 0.4045, 0.2681, 0.1507], ["C", "2a", 0.4481, 0.5539, 0.326], ["H", "2a", -0.0035, 0.0189, 0.316], ["H", "2a", 0.0422, 0.6081, 0.0674], ["H", "2a", 0.1056, 0.8665, 0.8764], ["H", "2a", 0.1146, 0.2515, 0.1871], ["H", "2a", 0.136, 0.3461, 0.9425], ["H", "2a", 0.1757, 0.8761, 0.1546], ["H", "2a", 0.2013, 0.5691, 0.8873], ["H", "2a", 0.2423, 0.0143, 0.5416], ["H", "2a", 0.1941, 0.0919, 0.8582], ["H", "2a", 0.2677, 0.8763, 0.7961], ["H", "2a", 0.2659, 0.4083, 0.7005], ["H", "2a", 0.2792, 0.7391, 0.3859], ["H", "2a", 0.321, 0.6122, 0.608], ["H", "2a", 0.3219, 0.7877, 0.0765], ["H", "2a", 0.3415, 0.3748, 0.5421], ["H", "2a", 0.3432, 0.1313, 0.1278], ["H", "2a", 0.3872, 0.258, 0.3715], ["H", "2a", 0.4037, 0.3177, 0.924], ["H", "2a", 0.4217, 0.8675, 0.3256], ["H", "2a", 0.4495, 0.5217, 0.0322], ["H", "2a", 0.4634, 0.0688, 0.7382], ["H", "2a", 0.4756, 0.7295, 0.8256], ["H", "2a", 0.5068, 0.5473, 0.4393], ["B", "2a", 0.1768, 0.4029, 0.2381], ["N", "2a", 0.0695, 0.9719, 0.6663], ["N", "2a", 0.121, 0.4742, 0.508]], "relaxed_in": "r²SCAN+rVV10", "starting_structure": "a measured one from the Crystallography Open Database"}, "ground_state": {"method": "r²SCAN+rVV10", "program": "dft", "energy_above_hull_meV_per_atom": 170, "magnetic_order": "none"}, "notes_on_the_results": {"notes": ["By Löwdin's projections, B's p orbital along the axis of Vzz holds 0.76 electrons, and the two across it 0.84 each on average. These counts move charge from anions to cations, so they compare only between sites with like neighbours, and to about 0.03 electron. In our tests an imbalance of under 0.2 electron followed the gradient poorly.", "The remaining notes are on the crystal's structure and ground state.", "Its volume ends 6% smaller than in the measured structure from which it began. The calculation leaves out thermal and zero-point expansion."]}, "run_times": {"this_property": ["r²SCAN+rVV10 single point with electric field gradients (78 atoms, 64 k-points): 25 s on 16 vCPUs (AMD EPYC).", "r²SCAN+rVV10 single point (78 atoms, 64 k-points): 48 s on 16 vCPUs (AMD EPYC).", "Together these used 19 vCPU-minutes."]}}